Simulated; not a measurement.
{"material": "amorphous Nb₀.₆Si₀.₄O₁.₄N₀.₆ on GaN", "family": "amorphous insulators on GaN and silicon carbide", "design": {"channel": "GaN", "host": "Nb", "guest": "Si", "share": 0.4, "nitrogen": 0.3}, "what": "one periodic stack of amorphous Nb₀.₆Si₀.₄O₁.₄N₀.₆ and GaN(0001), with two interfaces", "formula": "Ga120Nb23H18N145O59Si15", "method": "Quenched from the melt with the learned potential PET-MAD, and partly relaxed in r²SCAN with the channel's inner planes held. The barriers use this stack's line-up, HSE06 edges for the channel, and dielectric-dependent PBE0 edges for the vibrating glass. The channel is two mirrored halves, whose backs are capped with hydrogen and face each other across a gap.", "check_against_measurements": {"summary": "Barriers for holes were compared with 18 photoemission values from three groups, mostly of simple oxides on GaN. A change of insulator within one group's values was 0.63 eV off, against 1.03 eV for predicting no change, but among the metal oxides alone it was hardly better than predicting no change. Barriers for electrons failed the same check (1.6 eV off, no better than no change), and oxynitrides, the interface's own dipole and the other properties are unchecked.", "properties": {"barrier for holes": {"bar": "missed, with an error in a change of 0.63 eV, where 0.5 was allowed and predicting no change gives 1.03", "least_change_taken_as_resolved": "0.65 eV"}}, "failed": {"barrier for electrons": "an error in a change of 1.63 eV, against a bar of 0.50 and 1.60 for predicting no change"}}, "known_limit": "Against 12 measured cases on GaN and SiC, ten of this method's conduction edges were within about 0.8 eV, as often high as low. MgO's was about 3 eV too low, and that of an oxide of Al and Ti 1.5 eV too high. So a change in the barrier for electrons between insulators was no better than predicting none.", "caveats": ["By our own rule, a cell is partly crystallised if its cations' strongest Bragg peak is over half a perfect crystal's. Glassy ones have 0.15 to 0.4 of it, and some lie between.", "The hybrid's gaps of these glasses can miss those of real films by about 2 eV either way. Silica's is 9.9 eV against a measured 8.9 (Afanas'ev and Stesmans, 2000), and MgO's barriers on GaN are 2.3 eV for holes and 0.1 for electrons, against a measured 1.2 and 2.8 (Supardan and colleagues, 2019)."], "quench_ps": 13.8, "partly_crystallised": false, "strongest_bragg_peak_of_the_cations": 0.302, "barriers_ev": {"electrons": 0.557, "holes": 0.195}, "r2scan_gap_at_one_k_point_ev": 1.626, "largest_force_left_ev_angstrom": 0.126, "structure_from_learned_potential": {"lattice_angstrom": [[9.567, 5.524, 0.0], [-9.567, 5.524, 0.0], [0.0, 0.0, 46.358]], "sites_fractional": [["Ga", 0.9958, 0.4994, 0.6026], ["Ga", 0.1661, 0.8329, 0.6051], ["Ga", 0.0045, 0.0143, 0.6051], ["Ga", 0.1542, 0.3186, 0.6055], ["Ga", 0.3315, 0.6645, 0.6034], ["Ga", 0.3371, 0.1703, 0.6033], ["Ga", 0.4956, 0.499, 0.605], ["Ga", 0.6628, 0.8306, 0.6039], ["Ga", 0.4972, 0.0039, 0.6063], ["Ga", 0.6646, 0.3371, 0.6012], ["Ga", 0.8291, 0.6657, 0.6089], ["Ga", 0.825, 0.163, 0.6045], ["N", 0.1647, 0.6667, 0.5904], ["N", 0.3303, 0.9999, 0.591], ["N", 0.171, 0.1671, 0.5893], ["N", 0.3238, 0.4919, 0.5923], ["N", 0.4979, 0.836, 0.5921], ["N", 0.4966, 0.3351, 0.589], ["N", 0.6647, 0.6639, 0.5916], ["N", 0.8315, 0.9977, 0.5913], ["N", 0.6624, 0.1665, 0.5909], ["N", 0.8341, 0.5068, 0.59], ["N", 0.9975, 0.8378, 0.5948], ["N", 0.9951, 0.33, 0.5917], ["Ga", 0.1666, 0.667, 0.5486], ["Ga", 0.3332, 0.0001, 0.549], ["Ga", 0.1676, 0.1668, 0.548], ["Ga", 0.3321, 0.4981, 0.5495], ["Ga", 0.4999, 0.8344, 0.5493], ["Ga", 0.499, 0.3336, 0.548], ["Ga", 0.667, 0.6656, 0.5495], ["Ga", 0.8334, 0.9994, 0.549], ["Ga", 0.6659, 0.166, 0.5488], ["Ga", 0.8336, 0.502, 0.5485], ["Ga", 0.9991, 0.8335, 0.5504], ["Ga", 0.9998, 0.3328, 0.549], ["N", 0.0, 0.5, 0.5354], ["N", 0.1667, 0.8333, 0.5354], ["N", 0.0, 0.0, 0.5354], ["N", 0.1667, 0.3333, 0.5354], ["N", 0.3333, 0.6667, 0.5354], ["N", 0.3333, 0.1667, 0.5354], ["N", 0.5, 0.5, 0.5354], ["N", 0.6667, 0.8333, 0.5354], ["N", 0.5, 0.0, 0.5354], ["N", 0.6667, 0.3333, 0.5354], ["N", 0.8333, 0.6667, 0.5354], ["N", 0.8333, 0.1667, 0.5354], ["Ga", 0.0, 0.5, 0.4932], ["Ga", 0.1667, 0.8333, 0.4932], ["Ga", 0.0, 0.0, 0.4932], ["Ga", 0.1667, 0.3333, 0.4932], ["Ga", 0.3333, 0.6667, 0.4932], ["Ga", 0.3333, 0.1667, 0.4932], ["Ga", 0.5, 0.5, 0.4932], ["Ga", 0.6667, 0.8333, 0.4932], ["Ga", 0.5, 0.0, 0.4932], ["Ga", 0.6667, 0.3333, 0.4932], ["Ga", 0.8333, 0.6667, 0.4932], ["Ga", 0.8333, 0.1667, 0.4932], ["N", 0.1667, 0.6667, 0.4794], ["N", 0.3333, 1.0, 0.4794], ["N", 0.1667, 0.1667, 0.4794], ["N", 0.3333, 0.5, 0.4794], ["N", 0.5, 0.8333, 0.4794], ["N", 0.5, 0.3333, 0.4794], ["N", 0.6667, 0.6667, 0.4794], ["N", 0.8333, 1.0, 0.4794], ["N", 0.6667, 0.1667, 0.4794], ["N", 0.8333, 0.5, 0.4794], ["N", 0.0, 0.8333, 0.4794], ["N", 1.0, 0.3333, 0.4794], ["Ga", 0.1667, 0.6667, 0.4372], ["Ga", 0.3333, 1.0, 0.4372], ["Ga", 0.1667, 0.1667, 0.4372], ["Ga", 0.3333, 0.5, 0.4372], ["Ga", 0.5, 0.8333, 0.4372], ["Ga", 0.5, 0.3333, 0.4372], ["Ga", 0.6667, 0.6667, 0.4372], ["Ga", 0.8333, 1.0, 0.4372], ["Ga", 0.6667, 0.1667, 0.4372], ["Ga", 0.8333, 0.5, 0.4372], ["Ga", 0.0, 0.8333, 0.4372], ["Ga", 1.0, 0.3333, 0.4372], ["N", 0.0, 0.5, 0.4234], ["N", 0.1667, 0.8333, 0.4234], ["N", 0.0, 0.0, 0.4234], ["N", 0.1667, 0.3333, 0.4234], ["N", 0.3333, 0.6667, 0.4234], ["N", 0.3333, 0.1667, 0.4234], ["N", 0.5, 0.5, 0.4234], ["N", 0.6667, 0.8333, 0.4234], ["N", 0.5, 0.0, 0.4234], ["N", 0.6667, 0.3333, 0.4234], ["N", 0.8333, 0.6667, 0.4234], ["N", 0.8333, 0.1667, 0.4234], ["Ga", 0.0, 0.5, 0.3811], ["Ga", 0.1667, 0.8333, 0.3811], ["Ga", 0.0, 0.0, 0.3811], ["Ga", 0.1667, 0.3333, 0.3811], ["Ga", 0.3333, 0.6667, 0.3811], ["Ga", 0.3333, 0.1667, 0.3811], ["Ga", 0.5, 0.5, 0.3811], ["Ga", 0.6667, 0.8333, 0.3811], ["Ga", 0.5, 0.0, 0.3811], ["Ga", 0.6667, 0.3333, 0.3811], ["Ga", 0.8333, 0.6667, 0.3811], ["Ga", 0.8333, 0.1667, 0.3811], ["N", 0.1667, 0.6667, 0.3673], ["N", 0.3333, 1.0, 0.3673], ["N", 0.1667, 0.1667, 0.3673], ["N", 0.3333, 0.5, 0.3673], ["N", 0.5, 0.8333, 0.3673], ["N", 0.5, 0.3333, 0.3673], ["N", 0.6667, 0.6667, 0.3673], ["N", 0.8333, 1.0, 0.3673], ["N", 0.6667, 0.1667, 0.3673], ["N", 0.8333, 0.5, 0.3673], ["N", 0.0, 0.8333, 0.3673], ["N", 1.0, 0.3333, 0.3673], ["H", 0.3333, 1.0, 0.3453], ["H", 0.1667, 0.1667, 0.3453], ["H", 0.3333, 0.5, 0.3453], ["H", 0.5, 0.8333, 0.3453], ["H", 0.6667, 0.6667, 0.3453], ["H", 0.6667, 0.1667, 0.3453], ["H", 0.8333, 0.5, 0.3453], ["H", 0.0, 0.8333, 0.3453], ["H", 1.0, 0.3333, 0.3453], ["Ga", 0.002, 0.5039, 0.0001], ["Ga", 0.1681, 0.8388, 0.9986], ["Ga", 0.0032, 0.0038, 0.9985], ["Ga", 0.1676, 0.338, 0.0006], ["Ga", 0.3327, 0.6705, 0.0003], ["Ga", 0.3354, 0.1709, 0.0009], ["Ga", 0.5033, 0.5056, 0.9991], ["Ga", 0.667, 0.8352, 0.0018], ["Ga", 0.5001, 0.0036, 0.0011], ["Ga", 0.6678, 0.3377, 0.9992], ["Ga", 0.8335, 0.668, 0.9998], ["Ga", 0.8342, 0.1682, 0.001], ["N", 0.1681, 0.6734, 0.0135], ["N", 0.3328, 0.0024, 0.0143], ["N", 0.1685, 0.1712, 0.0139], ["N", 0.3361, 0.5039, 0.0131], ["N", 0.4988, 0.8369, 0.0143], ["N", 0.501, 0.3384, 0.0138], ["N", 0.6677, 0.6683, 0.0145], ["N", 0.836, 0.0012, 0.0138], ["N", 0.6687, 0.1712, 0.0136], ["N", 0.8348, 0.5014, 0.0137], ["N", 0.0001, 0.8358, 0.0126], ["N", 0.0004, 0.3365, 0.0143], ["Ga", 0.1669, 0.668, 0.0557], ["Ga", 0.3328, 0.9998, 0.0561], ["Ga", 0.1668, 0.167, 0.0559], ["Ga", 0.3343, 0.5004, 0.0557], ["Ga", 0.4996, 0.8337, 0.0562], ["Ga", 0.5003, 0.3343, 0.0558], ["Ga", 0.6668, 0.6663, 0.0561], ["Ga", 0.8343, 0.0, 0.0559], ["Ga", 0.6672, 0.1678, 0.0559], ["Ga", 0.8335, 0.5, 0.0557], ["Ga", 0.0001, 0.8337, 0.0553], ["Ga", 0.0002, 0.334, 0.0561], ["N", 0.0, 0.5, 0.0698], ["N", 0.1667, 0.8333, 0.0698], ["N", 0.0, 0.0, 0.0698], ["N", 0.1667, 0.3333, 0.0698], ["N", 0.3333, 0.6667, 0.0698], ["N", 0.3333, 0.1667, 0.0698], ["N", 0.5, 0.5, 0.0698], ["N", 0.6667, 0.8333, 0.0698], ["N", 0.5, 0.0, 0.0698], ["N", 0.6667, 0.3333, 0.0698], ["N", 0.8333, 0.6667, 0.0698], ["N", 0.8333, 0.1667, 0.0698], ["Ga", 0.0, 0.5, 0.112], ["Ga", 0.1667, 0.8333, 0.112], ["Ga", 0.0, 0.0, 0.112], ["Ga", 0.1667, 0.3333, 0.112], ["Ga", 0.3333, 0.6667, 0.112], ["Ga", 0.3333, 0.1667, 0.112], ["Ga", 0.5, 0.5, 0.112], ["Ga", 0.6667, 0.8333, 0.112], ["Ga", 0.5, 0.0, 0.112], ["Ga", 0.6667, 0.3333, 0.112], ["Ga", 0.8333, 0.6667, 0.112], ["Ga", 0.8333, 0.1667, 0.112], ["N", 0.1667, 0.6667, 0.1259], ["N", 0.3333, 1.0, 0.1259], ["N", 0.1667, 0.1667, 0.1259], ["N", 0.3333, 0.5, 0.1259], ["N", 0.5, 0.8333, 0.1259], ["N", 0.5, 0.3333, 0.1259], ["N", 0.6667, 0.6667, 0.1259], ["N", 0.8333, 1.0, 0.1259], ["N", 0.6667, 0.1667, 0.1259], ["N", 0.8333, 0.5, 0.1259], ["N", 0.0, 0.8333, 0.1259], ["N", 1.0, 0.3333, 0.1259], ["Ga", 0.1667, 0.6667, 0.1681], ["Ga", 0.3333, 1.0, 0.1681], ["Ga", 0.1667, 0.1667, 0.1681], ["Ga", 0.3333, 0.5, 0.1681], ["Ga", 0.5, 0.8333, 0.1681], ["Ga", 0.5, 0.3333, 0.1681], ["Ga", 0.6667, 0.6667, 0.1681], ["Ga", 0.8333, 1.0, 0.1681], ["Ga", 0.6667, 0.1667, 0.1681], ["Ga", 0.8333, 0.5, 0.1681], ["Ga", 0.0, 0.8333, 0.1681], ["Ga", 1.0, 0.3333, 0.1681], ["N", 0.0, 0.5, 0.1819], ["N", 0.1667, 0.8333, 0.1819], ["N", 0.0, 0.0, 0.1819], ["N", 0.1667, 0.3333, 0.1819], ["N", 0.3333, 0.6667, 0.1819], ["N", 0.3333, 0.1667, 0.1819], ["N", 0.5, 0.5, 0.1819], ["N", 0.6667, 0.8333, 0.1819], ["N", 0.5, 0.0, 0.1819], ["N", 0.6667, 0.3333, 0.1819], ["N", 0.8333, 0.6667, 0.1819], ["N", 0.8333, 0.1667, 0.1819], ["Ga", 0.0, 0.5, 0.2241], ["Ga", 0.1667, 0.8333, 0.2241], ["Ga", 0.0, 0.0, 0.2241], ["Ga", 0.1667, 0.3333, 0.2241], ["Ga", 0.3333, 0.6667, 0.2241], ["Ga", 0.3333, 0.1667, 0.2241], ["Ga", 0.5, 0.5, 0.2241], ["Ga", 0.6667, 0.8333, 0.2241], ["Ga", 0.5, 0.0, 0.2241], ["Ga", 0.6667, 0.3333, 0.2241], ["Ga", 0.8333, 0.6667, 0.2241], ["Ga", 0.8333, 0.1667, 0.2241], ["N", 0.1667, 0.6667, 0.2379], ["N", 0.3333, 1.0, 0.2379], ["N", 0.1667, 0.1667, 0.2379], ["N", 0.3333, 0.5, 0.2379], ["N", 0.5, 0.8333, 0.2379], ["N", 0.5, 0.3333, 0.2379], ["N", 0.6667, 0.6667, 0.2379], ["N", 0.8333, 1.0, 0.2379], ["N", 0.6667, 0.1667, 0.2379], ["N", 0.8333, 0.5, 0.2379], ["N", 0.0, 0.8333, 0.2379], ["N", 1.0, 0.3333, 0.2379], ["H", 0.3333, 1.0, 0.2599], ["H", 0.1667, 0.1667, 0.2599], ["H", 0.3333, 0.5, 0.2599], ["H", 0.5, 0.8333, 0.2599], ["H", 0.6667, 0.6667, 0.2599], ["H", 0.6667, 0.1667, 0.2599], ["H", 0.8333, 0.5, 0.2599], ["H", 0.0, 0.8333, 0.2599], ["H", 1.0, 0.3333, 0.2599], ["N", 0.4374, 0.239, 0.8304], ["O", 0.1581, 0.0079, 0.7434], ["Nb", 0.0939, 0.4994, 0.8266], ["Nb", 0.656, 0.1452, 0.7736], ["O", 0.1478, 0.343, 0.9606], ["O", 0.1459, 0.0123, 0.6736], ["O", 0.2067, 0.1298, 0.8556], ["O", 0.6193, 0.7012, 0.9054], ["O", 0.8018, 0.1245, 0.6429], ["Nb", 0.4927, 0.6937, 0.9362], ["O", 0.9377, 0.2133, 0.6935], ["O", 0.6026, 0.6863, 0.7611], ["O", 0.9594, 0.4097, 0.8562], ["O", 0.101, 0.368, 0.7984], ["O", 0.4309, 0.6536, 0.8559], ["Si", 0.3472, 0.5158, 0.8776], ["N", 0.6434, 0.3506, 0.9583], ["O", 0.3107, 0.6424, 0.6431], ["Si", 0.2926, 0.8981, 0.7925], ["O", 0.7673, 0.4932, 0.8145], ["Nb", 0.1881, 0.0246, 0.9373], ["N", 0.0976, 0.2419, 0.7485], ["Nb", 0.9303, 0.6544, 0.7903], ["O", 0.0324, 0.5216, 0.9611], ["O", 0.8082, 0.6402, 0.9608], ["O", 0.7367, 0.2715, 0.6796], ["Si", 0.0882, 0.5586, 0.7159], ["O", 0.1754, 0.8773, 0.9586], ["O", 0.1376, 0.1692, 0.91], ["O", 0.6103, 0.4706, 0.7392], ["O", 0.6665, 0.1579, 0.9131], ["O", 0.8815, 0.9236, 0.7517], ["O", 0.1912, 0.4152, 0.8614], ["Si", 0.5502, 0.3207, 0.7242], ["O", 0.3913, 0.2187, 0.7337], ["Si", 0.857, 0.7592, 0.8429], ["N", 0.0662, 0.171, 0.6412], ["Si", 0.5685, 0.5886, 0.7338], ["Nb", 0.153, 0.7711, 0.8735], ["O", 0.1733, 0.1217, 0.7985], ["Nb", 0.0416, 0.0294, 0.881], ["N", 0.3906, 0.1444, 0.9076], ["Si", 0.5063, 0.351, 0.6558], ["N", 0.1932, 0.8208, 0.6464], ["O", 0.8472, 0.7615, 0.8074], ["O", 0.8642, 0.0301, 0.9088], ["Nb", 0.833, 0.2911, 0.7138], ["N", 0.9846, 0.5097, 0.6441], ["Nb", 0.8017, 0.0294, 0.835], ["N", 0.3503, 0.1947, 0.6468], ["N", 0.639, 0.9668, 0.7599], ["O", 0.6267, 0.8068, 0.9635], ["Nb", 0.4397, 0.822, 0.8447], ["O", 0.5141, 0.8594, 0.9177], ["O", 0.1625, 0.4943, 0.6915], ["Nb", 0.5291, 0.1761, 0.9379], ["Nb", 0.6802, 0.0034, 0.9027], ["Nb", 0.053, 0.0649, 0.7655], ["N", 0.3926, 0.0065, 0.7662], ["Nb", 0.647, 0.3087, 0.8224], ["O", 0.5309, 0.5259, 0.9573], ["Si", 0.0283, 0.3393, 0.7665], ["O", 0.7222, 0.6392, 0.8597], ["O", 0.6459, 0.8615, 0.8169], ["N", 0.8847, 0.9206, 0.8529], ["O", 0.8497, 0.1551, 0.9613], ["N", 0.6384, 0.9772, 0.8629], ["Nb", 0.1447, 0.5302, 0.9302], ["Nb", 0.0057, 0.1879, 0.9401], ["Nb", 0.3146, 0.9951, 0.6672], ["N", 0.117, 0.48, 0.7435], ["O", 0.9887, 0.7331, 0.8486], ["Si", 0.0267, 0.3323, 0.8755], ["O", 0.8888, 0.0471, 0.7975], ["O", 0.1703, 0.7136, 0.7018], ["N", 0.1187, 0.6483, 0.9026], ["O", 0.6442, 0.6772, 0.7044], ["N", 0.6544, 0.3707, 0.64], ["Si", 0.9146, 0.1216, 0.6639], ["O", 0.3976, 0.5038, 0.7277], ["N", 0.8539, 0.2615, 0.7574], ["O", 0.469, 0.0244, 0.6453], ["O", 0.9929, 0.5202, 0.7981], ["O", 0.8764, 0.6255, 0.7553], ["N", 0.7102, 0.1683, 0.8136], ["O", 0.5474, 0.3593, 0.6897], ["O", 0.346, 0.1642, 0.9607], ["Si", 0.2701, 0.1164, 0.8241], ["N", 0.9163, 0.4866, 0.7057], ["Si", 0.1931, 0.1678, 0.6628], ["O", 0.5895, 0.2734, 0.7833], ["Nb", 0.7139, 0.8736, 0.7764], ["O", 0.6395, 0.7875, 0.6432], ["N", 0.0459, 0.0426, 0.9581], ["Nb", 0.2118, 0.3858, 0.7188], ["O", 0.4995, 0.0307, 0.9617], ["O", 0.6808, 0.5086, 0.912], ["N", 0.2127, 0.6765, 0.8416], ["O", 0.4811, 0.4751, 0.6447], ["O", 0.629, 0.3165, 0.8669], ["Nb", 0.4457, 0.2658, 0.8733], ["Nb", 0.7446, 0.7652, 0.6704], ["O", 0.8708, 0.9616, 0.6743], ["Si", 0.6262, 0.5783, 0.888], ["N", 0.4586, 0.4492, 0.8778], ["Nb", 0.8162, 0.4657, 0.6646], ["N", 0.8198, 0.6612, 0.6524], ["O", 0.1316, 0.785, 0.7837], ["O", 0.3984, 0.8456, 0.8064], ["O", 0.262, 0.9669, 0.8214], ["N", 0.3258, 0.5578, 0.9111], ["O", 0.36, 0.8942, 0.8708], ["N", 0.0239, 0.3449, 0.9111], ["N", 0.1011, 0.9131, 0.8966], ["O", 0.3254, 0.653, 0.9601], ["Nb", 0.1671, 0.648, 0.6614], ["O", 0.6399, 0.2416, 0.7297], ["Si", 0.6708, 0.5118, 0.9472], ["Si", 0.3239, 0.0499, 0.7392], ["O", 0.3519, 0.0007, 0.7066], ["O", 0.9529, 0.1781, 0.8603], ["O", 0.228, 0.2793, 0.6886]]}, "structure_after_r2scan": {"lattice_angstrom": [[9.567, 5.524, 0.0], [-9.567, 5.524, 0.0], [0.0, 0.0, 46.358]], "sites_fractional": [["Ga", 0.9971, 0.4979, 0.6031], ["Ga", 0.1672, 0.8312, 0.6061], ["Ga", 0.0054, 0.0141, 0.6059], ["Ga", 0.1554, 0.3172, 0.6058], ["Ga", 0.3325, 0.6629, 0.6037], ["Ga", 0.3378, 0.1682, 0.6035], ["Ga", 0.4963, 0.497, 0.6055], ["Ga", 0.6636, 0.8289, 0.6044], ["Ga", 0.4982, 0.0029, 0.6071], ["Ga", 0.6662, 0.337, 0.6021], ["Ga", 0.83, 0.665, 0.6097], ["Ga", 0.8256, 0.1607, 0.605], ["N", 0.1658, 0.6654, 0.5906], ["N", 0.3314, 0.9982, 0.5913], ["N", 0.1721, 0.1661, 0.5893], ["N", 0.3251, 0.4907, 0.5923], ["N", 0.4988, 0.835, 0.5923], ["N", 0.4977, 0.3337, 0.5893], ["N", 0.6649, 0.6621, 0.5918], ["N", 0.8323, 0.9963, 0.5914], ["N", 0.6636, 0.1657, 0.5913], ["N", 0.8356, 0.5061, 0.5904], ["N", 0.9989, 0.8372, 0.595], ["N", 0.9958, 0.3278, 0.5919], ["Ga", 0.1666, 0.6671, 0.5489], ["Ga", 0.3332, 0.9997, 0.5493], ["Ga", 0.1677, 0.1667, 0.5482], ["Ga", 0.3322, 0.4979, 0.5496], ["Ga", 0.5001, 0.8345, 0.5496], ["Ga", 0.4992, 0.3335, 0.5483], ["Ga", 0.6671, 0.6654, 0.5498], ["Ga", 0.8335, 0.9992, 0.5492], ["Ga", 0.6658, 0.166, 0.5492], ["Ga", 0.8338, 0.5021, 0.5489], ["Ga", 0.9993, 0.8336, 0.5508], ["Ga", 0.9998, 0.3326, 0.5492], ["N", 0.0, 0.5, 0.5354], ["N", 0.1667, 0.8333, 0.5354], ["N", 0.0, 0.0, 0.5354], ["N", 0.1667, 0.3333, 0.5354], ["N", 0.3333, 0.6667, 0.5354], ["N", 0.3333, 0.1667, 0.5354], ["N", 0.5, 0.5, 0.5354], ["N", 0.6667, 0.8333, 0.5354], ["N", 0.5, 0.0, 0.5354], ["N", 0.6667, 0.3333, 0.5354], ["N", 0.8333, 0.6667, 0.5354], ["N", 0.8333, 0.1667, 0.5354], ["Ga", 0.0, 0.5, 0.4932], ["Ga", 0.1667, 0.8333, 0.4932], ["Ga", 0.0, 0.0, 0.4932], ["Ga", 0.1667, 0.3333, 0.4932], ["Ga", 0.3333, 0.6667, 0.4932], ["Ga", 0.3333, 0.1667, 0.4932], ["Ga", 0.5, 0.5, 0.4932], ["Ga", 0.6667, 0.8333, 0.4932], ["Ga", 0.5, 0.0, 0.4932], ["Ga", 0.6667, 0.3333, 0.4932], ["Ga", 0.8333, 0.6667, 0.4932], ["Ga", 0.8333, 0.1667, 0.4932], ["N", 0.1667, 0.6667, 0.4794], ["N", 0.3333, 1.0, 0.4794], ["N", 0.1667, 0.1667, 0.4794], ["N", 0.3333, 0.5, 0.4794], ["N", 0.5, 0.8333, 0.4794], ["N", 0.5, 0.3333, 0.4794], ["N", 0.6667, 0.6667, 0.4794], ["N", 0.8333, 1.0, 0.4794], ["N", 0.6667, 0.1667, 0.4794], ["N", 0.8333, 0.5, 0.4794], ["N", 0.0, 0.8333, 0.4794], ["N", 1.0, 0.3333, 0.4794], ["Ga", 0.1667, 0.6667, 0.4372], ["Ga", 0.3333, 1.0, 0.4372], ["Ga", 0.1667, 0.1667, 0.4372], ["Ga", 0.3333, 0.5, 0.4372], ["Ga", 0.5, 0.8333, 0.4372], ["Ga", 0.5, 0.3333, 0.4372], ["Ga", 0.6667, 0.6667, 0.4372], ["Ga", 0.8333, 1.0, 0.4372], ["Ga", 0.6667, 0.1667, 0.4372], ["Ga", 0.8333, 0.5, 0.4372], ["Ga", 0.0, 0.8333, 0.4372], ["Ga", 1.0, 0.3333, 0.4372], ["N", 0.0, 0.5, 0.4234], ["N", 0.1667, 0.8333, 0.4234], ["N", 0.0, 0.0, 0.4234], ["N", 0.1667, 0.3333, 0.4234], ["N", 0.3333, 0.6667, 0.4234], ["N", 0.3333, 0.1667, 0.4234], ["N", 0.5, 0.5, 0.4234], ["N", 0.6667, 0.8333, 0.4234], ["N", 0.5, 0.0, 0.4234], ["N", 0.6667, 0.3333, 0.4234], ["N", 0.8333, 0.6667, 0.4234], ["N", 0.8333, 0.1667, 0.4234], ["Ga", 0.0, 0.5, 0.3811], ["Ga", 0.1667, 0.8333, 0.3811], ["Ga", 0.0, 0.0, 0.3811], ["Ga", 0.1667, 0.3333, 0.3811], ["Ga", 0.3333, 0.6667, 0.3811], ["Ga", 0.3333, 0.1667, 0.3811], ["Ga", 0.5, 0.5, 0.3811], ["Ga", 0.6667, 0.8333, 0.3811], ["Ga", 0.5, 0.0, 0.3811], ["Ga", 0.6667, 0.3333, 0.3811], ["Ga", 0.8333, 0.6667, 0.3811], ["Ga", 0.8333, 0.1667, 0.3811], ["N", 0.1667, 0.6667, 0.3673], ["N", 0.3333, 1.0, 0.3673], ["N", 0.1667, 0.1667, 0.3673], ["N", 0.3333, 0.5, 0.3673], ["N", 0.5, 0.8333, 0.3673], ["N", 0.5, 0.3333, 0.3673], ["N", 0.6667, 0.6667, 0.3673], ["N", 0.8333, 1.0, 0.3673], ["N", 0.6667, 0.1667, 0.3673], ["N", 0.8333, 0.5, 0.3673], ["N", 0.0, 0.8333, 0.3673], ["N", 1.0, 0.3333, 0.3673], ["H", 0.3333, 1.0, 0.3453], ["H", 0.1667, 0.1667, 0.3453], ["H", 0.3333, 0.5, 0.3453], ["H", 0.5, 0.8333, 0.3453], ["H", 0.6667, 0.6667, 0.3453], ["H", 0.6667, 0.1667, 0.3453], ["H", 0.8333, 0.5, 0.3453], ["H", 0.0, 0.8333, 0.3453], ["H", 1.0, 0.3333, 0.3453], ["Ga", 0.0024, 0.5018, 1.0], ["Ga", 0.1682, 0.8371, 0.9992], ["Ga", 0.0037, 0.0019, 0.9986], ["Ga", 0.1671, 0.3354, 0.0007], ["Ga", 0.3325, 0.6682, 0.0001], ["Ga", 0.3358, 0.169, 0.001], ["Ga", 0.5035, 0.5033, 0.9992], ["Ga", 0.6665, 0.8329, 0.0016], ["Ga", 0.4996, 0.0018, 0.0012], ["Ga", 0.6683, 0.3355, 0.9994], ["Ga", 0.8332, 0.6659, 0.9998], ["Ga", 0.8343, 0.1662, 0.0012], ["N", 0.1684, 0.6714, 0.0135], ["N", 0.3331, 0.0011, 0.0146], ["N", 0.1691, 0.1696, 0.014], ["N", 0.3362, 0.5018, 0.0132], ["N", 0.4985, 0.835, 0.0142], ["N", 0.5015, 0.3369, 0.0139], ["N", 0.6676, 0.6665, 0.0146], ["N", 0.8357, 0.9989, 0.0138], ["N", 0.6686, 0.1692, 0.0137], ["N", 0.8356, 0.4998, 0.0138], ["N", 0.9998, 0.8336, 0.0129], ["N", 0.0005, 0.3346, 0.0144], ["Ga", 0.167, 0.6678, 0.0557], ["Ga", 0.3329, 0.9998, 0.0562], ["Ga", 0.1669, 0.1669, 0.0558], ["Ga", 0.3343, 0.5001, 0.0556], ["Ga", 0.4995, 0.8335, 0.0561], ["Ga", 0.5002, 0.3342, 0.0558], ["Ga", 0.6668, 0.6662, 0.0561], ["Ga", 0.8342, 0.9997, 0.0559], ["Ga", 0.6671, 0.1676, 0.0559], ["Ga", 0.8337, 0.4999, 0.0557], ["Ga", 0.9999, 0.8334, 0.0553], ["Ga", 0.0001, 0.3338, 0.0561], ["N", 0.0, 0.5, 0.0698], ["N", 0.1667, 0.8333, 0.0698], ["N", 0.0, 0.0, 0.0698], ["N", 0.1667, 0.3333, 0.0698], ["N", 0.3333, 0.6667, 0.0698], ["N", 0.3333, 0.1667, 0.0698], ["N", 0.5, 0.5, 0.0698], ["N", 0.6667, 0.8333, 0.0698], ["N", 0.5, 0.0, 0.0698], ["N", 0.6667, 0.3333, 0.0698], ["N", 0.8333, 0.6667, 0.0698], ["N", 0.8333, 0.1667, 0.0698], ["Ga", 0.0, 0.5, 0.112], ["Ga", 0.1667, 0.8333, 0.112], ["Ga", 0.0, 0.0, 0.112], ["Ga", 0.1667, 0.3333, 0.112], ["Ga", 0.3333, 0.6667, 0.112], ["Ga", 0.3333, 0.1667, 0.112], ["Ga", 0.5, 0.5, 0.112], ["Ga", 0.6667, 0.8333, 0.112], ["Ga", 0.5, 0.0, 0.112], ["Ga", 0.6667, 0.3333, 0.112], ["Ga", 0.8333, 0.6667, 0.112], ["Ga", 0.8333, 0.1667, 0.112], ["N", 0.1667, 0.6667, 0.1259], ["N", 0.3333, 1.0, 0.1259], ["N", 0.1667, 0.1667, 0.1259], ["N", 0.3333, 0.5, 0.1259], ["N", 0.5, 0.8333, 0.1259], ["N", 0.5, 0.3333, 0.1259], ["N", 0.6667, 0.6667, 0.1259], ["N", 0.8333, 1.0, 0.1259], ["N", 0.6667, 0.1667, 0.1259], ["N", 0.8333, 0.5, 0.1259], ["N", 0.0, 0.8333, 0.1259], ["N", 1.0, 0.3333, 0.1259], ["Ga", 0.1667, 0.6667, 0.1681], ["Ga", 0.3333, 1.0, 0.1681], ["Ga", 0.1667, 0.1667, 0.1681], ["Ga", 0.3333, 0.5, 0.1681], ["Ga", 0.5, 0.8333, 0.1681], ["Ga", 0.5, 0.3333, 0.1681], ["Ga", 0.6667, 0.6667, 0.1681], ["Ga", 0.8333, 1.0, 0.1681], ["Ga", 0.6667, 0.1667, 0.1681], ["Ga", 0.8333, 0.5, 0.1681], ["Ga", 0.0, 0.8333, 0.1681], ["Ga", 1.0, 0.3333, 0.1681], ["N", 0.0, 0.5, 0.1819], ["N", 0.1667, 0.8333, 0.1819], ["N", 0.0, 0.0, 0.1819], ["N", 0.1667, 0.3333, 0.1819], ["N", 0.3333, 0.6667, 0.1819], ["N", 0.3333, 0.1667, 0.1819], ["N", 0.5, 0.5, 0.1819], ["N", 0.6667, 0.8333, 0.1819], ["N", 0.5, 0.0, 0.1819], ["N", 0.6667, 0.3333, 0.1819], ["N", 0.8333, 0.6667, 0.1819], ["N", 0.8333, 0.1667, 0.1819], ["Ga", 0.0, 0.5, 0.2241], ["Ga", 0.1667, 0.8333, 0.2241], ["Ga", 0.0, 0.0, 0.2241], ["Ga", 0.1667, 0.3333, 0.2241], ["Ga", 0.3333, 0.6667, 0.2241], ["Ga", 0.3333, 0.1667, 0.2241], ["Ga", 0.5, 0.5, 0.2241], ["Ga", 0.6667, 0.8333, 0.2241], ["Ga", 0.5, 0.0, 0.2241], ["Ga", 0.6667, 0.3333, 0.2241], ["Ga", 0.8333, 0.6667, 0.2241], ["Ga", 0.8333, 0.1667, 0.2241], ["N", 0.1667, 0.6667, 0.2379], ["N", 0.3333, 1.0, 0.2379], ["N", 0.1667, 0.1667, 0.2379], ["N", 0.3333, 0.5, 0.2379], ["N", 0.5, 0.8333, 0.2379], ["N", 0.5, 0.3333, 0.2379], ["N", 0.6667, 0.6667, 0.2379], ["N", 0.8333, 1.0, 0.2379], ["N", 0.6667, 0.1667, 0.2379], ["N", 0.8333, 0.5, 0.2379], ["N", 0.0, 0.8333, 0.2379], ["N", 1.0, 0.3333, 0.2379], ["H", 0.3333, 1.0, 0.2599], ["H", 0.1667, 0.1667, 0.2599], ["H", 0.3333, 0.5, 0.2599], ["H", 0.5, 0.8333, 0.2599], ["H", 0.6667, 0.6667, 0.2599], ["H", 0.6667, 0.1667, 0.2599], ["H", 0.8333, 0.5, 0.2599], ["H", 0.0, 0.8333, 0.2599], ["H", 1.0, 0.3333, 0.2599], ["N", 0.4332, 0.2326, 0.8287], ["O", 0.1557, 0.0002, 0.7443], ["Nb", 0.0939, 0.4887, 0.8262], ["Nb", 0.6441, 0.1367, 0.7733], ["O", 0.1454, 0.3334, 0.9608], ["O", 0.1471, 0.0086, 0.6744], ["O", 0.2097, 0.118, 0.8562], ["O", 0.6169, 0.6905, 0.9056], ["O", 0.8035, 0.1214, 0.6432], ["Nb", 0.4922, 0.6859, 0.9362], ["O", 0.9421, 0.2124, 0.6937], ["O", 0.599, 0.6797, 0.761], ["O", 0.9606, 0.3992, 0.8558], ["O", 0.0999, 0.3555, 0.7983], ["O", 0.4307, 0.6454, 0.8568], ["Si", 0.3465, 0.506, 0.8779], ["N", 0.6442, 0.3458, 0.9587], ["O", 0.3127, 0.6395, 0.6432], ["Si", 0.2944, 0.8899, 0.7927], ["O", 0.7695, 0.4894, 0.8141], ["Nb", 0.1891, 0.0185, 0.9376], ["N", 0.0987, 0.2375, 0.7488], ["Nb", 0.9347, 0.6458, 0.7897], ["O", 0.0323, 0.5127, 0.9612], ["O", 0.8076, 0.6356, 0.9611], ["O", 0.7445, 0.2714, 0.6787], ["Si", 0.0897, 0.5568, 0.7163], ["O", 0.1757, 0.8731, 0.9595], ["O", 0.1371, 0.1585, 0.9104], ["O", 0.6112, 0.4672, 0.7385], ["O", 0.6657, 0.1521, 0.9131], ["O", 0.878, 0.9159, 0.7512], ["O", 0.1919, 0.4046, 0.8615], ["Si", 0.5482, 0.3153, 0.7243], ["O", 0.3912, 0.2142, 0.7351], ["Si", 0.8582, 0.7434, 0.8434], ["N", 0.0652, 0.1639, 0.6413], ["Si", 0.5647, 0.5822, 0.7336], ["Nb", 0.1575, 0.7622, 0.8737], ["O", 0.1668, 0.1111, 0.799], ["Nb", 0.0447, 0.0196, 0.8819], ["N", 0.3916, 0.1402, 0.9079], ["Si", 0.5041, 0.3458, 0.656], ["N", 0.1925, 0.8169, 0.647], ["O", 0.8571, 0.7546, 0.8079], ["O", 0.8612, 0.0219, 0.91], ["Nb", 0.8362, 0.29, 0.7151], ["N", 0.9894, 0.5063, 0.6444], ["Nb", 0.8037, 0.0072, 0.8364], ["N", 0.3488, 0.1885, 0.6465], ["N", 0.6362, 0.961, 0.7591], ["O", 0.6256, 0.8016, 0.9635], ["Nb", 0.4417, 0.8137, 0.8448], ["O", 0.5129, 0.8521, 0.9178], ["O", 0.1648, 0.4934, 0.6919], ["Nb", 0.5295, 0.1716, 0.938], ["Nb", 0.6786, 0.9973, 0.9033], ["Nb", 0.047, 0.0567, 0.766], ["N", 0.3931, 0.004, 0.7668], ["Nb", 0.6405, 0.3054, 0.8209], ["O", 0.5311, 0.5205, 0.9576], ["Si", 0.0245, 0.3313, 0.7669], ["O", 0.7199, 0.6262, 0.8597], ["O", 0.6463, 0.8501, 0.8166], ["N", 0.8849, 0.9042, 0.8541], ["O", 0.849, 0.1506, 0.9618], ["N", 0.6416, 0.9663, 0.863], ["Nb", 0.145, 0.5206, 0.9303], ["Nb", 0.0022, 0.18, 0.9401], ["Nb", 0.3148, 0.9912, 0.6679], ["N", 0.1089, 0.4685, 0.7432], ["O", 0.9883, 0.7188, 0.8506], ["Si", 0.0268, 0.3209, 0.875], ["O", 0.8891, 0.0385, 0.7976], ["O", 0.1748, 0.7121, 0.7024], ["N", 0.1246, 0.6419, 0.9032], ["O", 0.64, 0.671, 0.7042], ["N", 0.654, 0.3704, 0.6408], ["Si", 0.9152, 0.1175, 0.6644], ["O", 0.3936, 0.496, 0.7281], ["N", 0.8502, 0.2517, 0.7571], ["O", 0.4705, 0.0196, 0.646], ["O", 0.9907, 0.5055, 0.7972], ["O", 0.881, 0.6228, 0.7547], ["N", 0.6934, 0.1599, 0.8126], ["O", 0.5382, 0.3476, 0.69], ["O", 0.3469, 0.1599, 0.961], ["Si", 0.2673, 0.1064, 0.8237], ["N", 0.918, 0.4863, 0.7057], ["Si", 0.193, 0.1625, 0.6627], ["O", 0.5915, 0.2769, 0.781], ["Nb", 0.7104, 0.8685, 0.7756], ["O", 0.641, 0.7863, 0.6434], ["N", 0.0438, 0.0357, 0.9583], ["Nb", 0.2073, 0.3764, 0.7189], ["O", 0.4986, 0.0258, 0.9618], ["O", 0.6802, 0.5, 0.9122], ["N", 0.2123, 0.6657, 0.8415], ["O", 0.4758, 0.4684, 0.645], ["O", 0.623, 0.3057, 0.8659], ["Nb", 0.441, 0.2536, 0.8725], ["Nb", 0.7444, 0.7618, 0.6708], ["O", 0.8713, 0.9587, 0.6751], ["Si", 0.6241, 0.5674, 0.8881], ["N", 0.4569, 0.4386, 0.8783], ["Nb", 0.8202, 0.4598, 0.6651], ["N", 0.8223, 0.6614, 0.6526], ["O", 0.1376, 0.7714, 0.7831], ["O", 0.4025, 0.8417, 0.8066], ["O", 0.2562, 0.9551, 0.8213], ["N", 0.3253, 0.5462, 0.9117], ["O", 0.3631, 0.8873, 0.8706], ["N", 0.0242, 0.3345, 0.9108], ["N", 0.105, 0.9057, 0.8979], ["O", 0.3253, 0.6447, 0.9602], ["Nb", 0.1695, 0.6433, 0.6621], ["O", 0.6416, 0.2396, 0.7285], ["Si", 0.671, 0.5061, 0.9473], ["Si", 0.3212, 0.0452, 0.7399], ["O", 0.352, 0.9978, 0.7073], ["O", 0.9533, 0.1656, 0.8604], ["O", 0.2293, 0.2742, 0.6883]]}, "definitions": "The barrier for holes is the channel's valence edge less the insulator's, and that for electrons is the insulator's conduction edge less the channel's. By our own rule, the glass's valence edge passes over one filled level for every 20 anions, which in oxides usually puts it 0.2 to 0.7 eV under the highest, and with nitrogen can put it further. Its conduction edge passes over up to as many empty levels that are spread over fewer than ten atoms.", "run_times": ["r²SCAN and HSE06 on the channel's crystal (4 atoms): 11 s on 16 vCPUs (Intel Xeon).", "melt, quench and vibrations of the glass with PET-MAD, 6 runs (105 atoms): 771 to 2,926 s each on 4 vCPUs (AMD EPYC, Intel Xeon).", "r²SCAN relaxation of the glass in the DFT code, 6 runs (105 atoms): 146 to 592 s each on 16 vCPUs (AMD EPYC, Intel Xeon).", "levels of the glass in the DFT code, once with HSE06 and twice with dielectric-dependent PBE0, 6 runs (105 atoms): 245 to 560 s each on 16 vCPUs (AMD EPYC, Intel Xeon).", "melt and quench of the insulator on the channel with PET-MAD, 10 runs (290 atoms): 777 to 7,486 s each on 16 vCPUs (AMD EPYC, Intel Xeon).", "r²SCAN relaxation of the stack in the DFT code, 10 runs (380 atoms): 376 to 1,000 s each on 16 vCPUs (AMD EPYC, Intel Xeon)."]}